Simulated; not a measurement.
{"formula": "MgAg3Au4", "space_group": "I4/mmm", "property": "Bader charges", "method": {"name": "r²SCAN, with Bader's analysis of the density", "program": "our DFT code", "known_error": "In our tests on over 100 crystals, our DFT code's and VASP's mean charges of an element differed by 0.01 e in the median, and by about 0.3 e at most, in perchlorates, where our DFT code's match a calculation with all the electrons."}, "notes": ["Sites are numbered by element in the order of the structure's list, and are given only where an element's atoms differ by 0.05 e or more.", "A Bader charge is not an oxidation state: in a salt it's usually smaller, and in an alloy it also counts how the atoms share the space.", "Our own script averages the atoms' charges, and gives any maximum of the density on a bond between two like atoms of a non-metal or metalloid to those atoms.", "Electrons between the atoms, as in an electride, count as an atom's unless the density has a maximum there.", "The values leave out spin–orbit coupling."], "structure": {"cell": {"a": 4.111, "c": 16.381}, "sites": [["Mg", "2a", 0, 0, 0], ["Ag", "2b", 0, 0, 0.5], ["Ag", "4e", 0, 0, 0.2515], ["Au", "8g", 0, 0.5, 0.1226]], "relaxed_in": "r²SCAN", "starting_structure": "a calculated one from the Alexandria database"}, "values": {"mean_charges_e": {"Mg": 1.64, "Ag": 0.1, "Au": -0.48}, "charges_of_unlike_sites_e": {"Ag1": -0.08, "Ag2": 0.19}, "mean_basin_volumes_Å3": {"Mg": 5.7, "Ag": 16.6, "Au": 20.8}}, "ground_state": {"method": "r²SCAN", "program": "our DFT code", "energy_above_hull_meV_per_atom": 13, "magnetic_order": "none"}, "run_times": {"this_property": ["Our DFT code, r²SCAN single point with Bader charges (8 atoms, 675 k-points): 22 s on 4 vCPUs (AMD EPYC)."]}}